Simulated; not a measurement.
{"formula": "TlCuSbBr6", "space_group": "C2", "property": "Bader charges", "method": {"name": "r²SCAN+U+rVV10 (U = 3 eV on Cu), with Bader's analysis of the density", "program": "our DFT code", "known_error": "In our tests on over 100 crystals, our DFT code's and VASP's mean charges of an element differed by 0.01 e in the median, and by about 0.3 e at most, in perchlorates, where our DFT code's match a calculation with all the electrons."}, "notes": ["Sites are numbered by element in the order of the structure's list, and are given only where an element's atoms differ by 0.05 e or more.", "A Bader charge is not an oxidation state: in a salt it's usually smaller, and in an alloy it also counts how the atoms share the space.", "Our own script averages the atoms' charges, and gives any maximum of the density on a bond between two like atoms of a non-metal or metalloid to those atoms.", "The values leave out spin–orbit coupling.", "The remaining notes are on the crystal's structure and ground state.", "In our tests on five chlorides and bromides, the gap in r²SCAN with a U was up to 1.5 eV too narrow.", "r²SCAN+U+rVV10 can choose the wrong magnetic order, or give one to a crystal that really has none.", "Where Cu is beyond divalent, the gap and the moments can be false: r²SCAN with a U gave both to LaCuO₃, whose films are paramagnetic metals (Wang et al., arXiv:2504.07369, 2025)."], "structure": {"cell": {"a": 7.25, "b": 11.826, "c": 6.898, "beta": 95.3}, "sites": [["Tl", "2a", 0, 0, 0], ["Cu", "2b", 0, 0.6801, 0.5], ["Sb", "2b", 0, 0.3371, 0.5], ["Br", "4c", 0.1242, 0.5367, 0.7309], ["Br", "4c", 0.1814, 0.1948, 0.7535], ["Br", "4c", 0.175, 0.8264, 0.6967]], "relaxed_in": "r²SCAN+U+rVV10 (U = 3 eV on Cu)", "starting_structure": "a calculated one from the Alexandria database"}, "values": {"mean_charges_e": {"Tl": 0.73, "Cu": 0.82, "Sb": 1.43, "Br": -0.5}, "charges_of_unlike_sites_e": {"Br1": -0.48, "Br2": -0.53, "Br3": -0.48}, "mean_basin_volumes_Å3": {"Tl": 32.0, "Cu": 12.4, "Sb": 20.7, "Br": 37.4}}, "ground_state": {"method": "r²SCAN+U+rVV10", "program": "our DFT code", "energy_above_hull_meV_per_atom": 60, "magnetic_order": "antiferromagnetic"}, "run_times": {"this_property": ["Our DFT code, r²SCAN+U+rVV10 single point with Bader charges (18 atoms, 64 k-points, spin-polarised): 63 s on 16 vCPUs (Intel Xeon)."]}}